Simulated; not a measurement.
{"formula": "Y3BiRu4O14", "space_group": "R-3m", "property": "lattice thermal conductivity", "of": {"temperature_K": 300}, "method": {"name": "the phonons' Boltzmann equation with three-phonon, four-phonon and isotope scattering but none by spins, and wave-like tunnelling between branches, on forces from r²SCAN", "program": "The DFT code, phono3py 4.13 and FourPhonon 1.3, with our own scripts for the force constants", "known_error": "Our test against measurement left out runs that failed such a check."}, "notes": ["The crystal is taken as perfectly ordered, and any mixing of its elements on one kind of site, as in a solid solution, would usually lower the conductivity, and greatly if their masses differ widely.", "Wavevectors q are in the reciprocal axes of the conventional cell.", "The vibrations are calculated without spin–orbit coupling, which can shift them with such heavy atoms.", "The remaining notes are on the crystal's structure and ground state.", "The magnetic orders were compared without spin–orbit coupling, which is strong on Ru, and can change which is lowest.", "r²SCAN can choose the wrong magnetic order, or give one to a crystal that really has none."], "caution": "Some of these results are doubtful; see the notes after them.", "values": {"conductivity_W_per_m_K": null}, "structure": {"cell": {"a": 7.222, "c": 17.611}, "sites": [["Y", "9d", 0.5, 0, 0.5], ["Bi", "3a", 0, 0, 0], ["Ru", "3b", 0, 0, 0.5], ["Ru", "9e", 0.5, 0, 0], ["O", "6c", 0, 0, 0.129], ["O", "18h", 0.1377, 0.8623, 0.6956], ["O", "18h", 0.1402, 0.8598, 0.4453]], "relaxed_in": "r²SCAN", "starting_structure": "a calculated one from the Materials Project"}, "ground_state": {"method": "r²SCAN", "program": "dft", "energy_above_hull_meV_per_atom": 4, "magnetic_order": "antiferromagnetic"}, "notes_on_the_results": {"notes": ["The conductivity isn't settled, since the fitted force constants miss the cubic forces by 27.0%, where the limit is 25%. That is a failure of the fit, which in a magnet or a metal can come of the electrons changing their state as the atoms move.", "The solution itself came to 2.37 W/(m K), as a mean over directions. That and the figures below may be far off, and count as no values. The force constants were fitted to the forces in 32 randomly displaced supercells, without the long-range forces of Born charges, for which the crystal's gap in r²SCAN is too narrow.", "By direction, the solution came to 2.33 W/(m K) in the plane of a and b, and 2.43 along c.", "The forces are those of the antiferromagnetic state that was calculated, at 0 K. Its spins then have less symmetry than the crystal, so the fit averages the force constants over their domains, and misses the harmonic forces by 5.0%. Heat that the spins carry is left out, and so is their scattering of phonons. That scattering would lower the lattice's part, above all where the spins are disordered. In our test at 300 K, MnF₂, MnO and MnTe, and NiO and Fe₂O₃ with a U, came out at 0.7 to 1.4 times their measured conductivities, but Cr₂O₃ at 3.4 times.", "The heat capacity is 2.69 MJ/(m³ K). In displacements as large as classical thermal motion's, the cubic forces are 14% of the harmonic ones. The strongest bonds set that figure, which says little of a loosely held atom. Over all the modes, most of which carry little heat, the phonons' widths are on average 3.5% of their frequencies. Four-phonon collisions make 24% of the scattering of those that carry the heat.", "Half of the heat is carried by phonons below 76 cm⁻¹, and nine tenths below 263, in a spectrum that reaches 693. Half is carried by free paths of over 9.9 nm, in modes that hold 0.63% of the heat capacity. Half is carried by phonons that are faster than 2.7 km/s, and half by those that live longer than 2.7 ps. These medians follow whichever modes still carry the heat, so more scattering can raise them.", "By frequency, in steps of 50 cm⁻¹ from zero, the shares of the heat are 38, 27, 11, 8, 5, 3, 1, 1 and 1%, with 5% above 450. By branch, counted from the lowest at each wavevector, the first 6 carry 18, 21, 8, 5, 6 and 10%, and the other 60 together 33%.", "These are the 8 modes with the largest shares of the heat on this mesh of 225 wavevectors, each with its number of equivalent wavevectors, its frequency, speed and lifetime, and their joint share: branch 2 at q = (1/5, 0, 0), ×6, 38 cm⁻¹, 3.3 km/s, 14 ps, 7.3%; branch 1 at q = (1/5, 0, 0), ×6, 37 cm⁻¹, 2.8 km/s, 14 ps, 5.2%; branch 2 at q = (1/5, 0, 1/3), ×6, 43 cm⁻¹, 3.0 km/s, 14 ps, 4.8%; branch 1 at q = (0, 0, 1/3), ×2, 22 cm⁻¹, 3.4 km/s, 47 ps, 4.6%; branch 2 at q = (0, 0, 1/3), ×2, 22 cm⁻¹, 3.4 km/s, 47 ps, 4.6%; branch 6 at q = (0, 1/5, 1/3), ×6, 84 cm⁻¹, 5.5 km/s, 3.8 ps, 4.4%; branch 5 at q = (1/5, 0, 0), ×6, 76 cm⁻¹, 5.6 km/s, 2.8 ps, 4.1%; branch 1 at q = (0, 1/5, 1/3), ×6, 42 cm⁻¹, 2.7 km/s, 12 ps, 3.4%. The modes nearest Γ also stand for the longer waves that the mesh misses, so their shares, and those of the lowest frequencies, depend on the mesh. The four-phonon rates are sampled at random, so the lifetime and share of a mode that is scattered mostly that way can be far off.", "It would be 47% higher without four-phonon scattering, the same with one isotope of each element, and 6% higher by relaxation times. Tunnelling between modes gives 23% of it, or 0.54 W/(m K), which is left out of the shares of the heat above. Our own correction for the longest sound waves, which phono3py's mesh samples poorly, gives 12% of the conductivity. In grains of 100 nm, whose walls scatter every phonon, it is 2.02 W/(m K), or 85% as much. That includes 0.54 W/(m K) of tunnelling, which was calculated again with the walls' scattering added to the modes' widths. Of the heat in those grains, tunnelling aside, half is carried below 83 cm⁻¹ and nine tenths below 295, and the lowest three branches carry 38%. With tunnelling, the conductivity within such a grain is 2.05 W/(m K) along a, 2.05 along b and 1.94 along c. Tunnelling isn't calculated again for the mean values without four-phonon scattering and with one isotope of each element, but is held at 0.54 W/(m K).", "By the fitted force constants, the lowest optical mode at Γ is 52 cm⁻¹, moving the atoms mostly perpendicular to c, with 63% of its kinetic energy on Bi and 29% on Y; and the lowest mode of the waves that double the cell, at q = (1/2, 0, 1/2), is 50 cm⁻¹, moving the atoms mostly perpendicular to c, with 83% of its kinetic energy on Bi and 16% on Y. A mode can be low because its atoms are heavy, so these shares needn't show which atom is held most loosely.", "A separate calculation of its harmonic spectrum, by frozen waves, found no imaginary mode at its own wavevectors.", "The remaining notes are on the crystal's structure and ground state.", "In its magnetic order, a distortion shifts atoms by up to 0.06 Å, which is averaged out in the structure that is given.", "The ground state's band edges weren't searched for again with spin–orbit coupling, so its gap with that may be too wide.", "Without a U, the gap in r²SCAN of a compound with moments on an open d shell can be several times too narrow."]}, "run_times": {"this_property": ["Drawing of randomly displaced supercells: 3 s on 4 vCPUs (AMD EPYC).", "r²SCAN single point, 36 runs (spin-polarised): from 3.4 min (132 atoms, 12 k-points) to 27 min (220 atoms, 20 k-points) on 16 vCPUs (AMD EPYC), summing to 6.0 h.", "phono3py and FourPhonon, phonon Boltzmann transport with three-phonon scattering and randomly sampled four-phonon processes, after a fit of force constants to given forces (22 atoms, 225 three-phonon q-points): 2.1 min on 16 vCPUs (AMD EPYC).", "Together these used 97 vCPU-hours."]}}